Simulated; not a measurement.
{"fragment": "CH2NCH", "formula": "C2H3N", "face": "IrSi(011)", "about": "Part of a network of reactions for the thermal atomic layer deposition of IrSi on itself. The slab was cut from the crystal at rev-vdW-DF2's lattice (a = 5.556, b = 3.295, c = 6.265 Å), and is 7.4 Å thick, with its lowest 50% of atoms held and Si outermost. In rev-vdW-DF2 it had the lowest surface energy, by only 1 to 3%, of 38 endings of 9 low-index faces that aren't polar, each in its smallest cell, at chemical potentials midway between those of the film's equilibria with its two neighbouring solids. In rev-vdW-DF2's tests of this slab with Cl, CO and an adatom, a finer k-mesh than the energies' moved an energy of adsorption by up to 0.03 eV (1.6%), and more held layers by 0.07 eV (4.1%), where the percentages are of those energies' mean size.", "method": "Plane-wave PAW DFT. rev-vdW-DF2 made the structures and vibrations, from starts that learned potentials proposed, and r²SCAN+rVV10, optB88-vdW and RPBE are single points on those structures. optB88-vdW is close kin to rev-vdW-DF2, so their agreement shows little, and RPBE has no dispersion, so it binds large fragments too weakly. A star marks what is adsorbed. Each fragment is alone in its cell on a clean face, where a film that grows is crowded and rough. Energies are electronic, with no zero-point energy unless they say so. The slab is Ir48Si48, with its lowest 48 atoms held, in a cell of 1.57 nm² by 25 Å, with a dipole correction. Its k-mesh is 2×2 shifted for structures and 2×2 shifted for energies, which are extrapolated from a Gaussian smearing of 0.2 eV. Each energy had a search for lower electronic states. rev-vdW-DF2's also tested for a magnet, and the other methods have spin only where it found one. Free molecules and solids were relaxed in rev-vdW-DF2 too, in cells and meshes of their own, and each method has one cutoff for them and the slab. Atoms count as bonded within 1.22 times the sum of their covalent radii plus 0.1 Å, and hollows of different stacking aren't told apart. Wavenumbers are with the slab held still, so by the reduced mass the stretch of a bond to one of its atoms is too low, by up to about half where that atom is much the lighter.", "search": "The learned potential PET-MAD relaxed 112 starts, which were made by docking it at random sites. It then tried 64 changes to the lowest. Another learned potential relaxed 144 more starts. DFT relaxed 5 of the proposed structures.", "known_errors": ["Against 9 binding energies of H, O and small molecules on Ru, Rh and Ir, derived from measurements, the mean absolute error was 0.33 eV (29% of the mean size) in rev-vdW-DF2, 0.49 (43%) in r²SCAN+rVV10, 0.33 (29%) in optB88-vdW and 0.29 (25%) in RPBE. In rev-vdW-DF2, all of them were too strong. RPBE's error is mostly that of NH₃ and two alkanes, which it binds too weakly or not at all. In rev-vdW-DF2, 7 differences between them of over 0.2 eV (0.61 on average) were 25% off, and 100% had the right sign. So rev-vdW-DF2 missed our pass mark (0.2 eV and 25%, with differences under 50% off and 85% right in sign). Trends between faces are barely tested. No measured case had a halogen, a precursor or a large ligand, or was on Mo or a compound.", "A random 75 early fragments were searched again, about three times as hard and from another seed. In rev-vdW-DF2 that found a state over 0.1 eV lower (3% of a mean formation energy) in 6 of them, by at most 0.8 eV. The larger ones among them had had about 50 to 65 starts on PET-MAD, where later ones have 112."], "formation_energy_eV": {"reaction": "2 CH4(g) + NH3(g) → CH2NCH* + 4 H2(g)", "rev-vdW-DF2": 2.55, "r²SCAN+rVV10": 2.78, "optB88-vdW": 2.53, "RPBE": 3.46, "range": "0.93 eV, 33% of their mean size (0.25 eV without RPBE)", "signs": "agree"}, "in_rev-vdW-DF2": {"bonded": "C to 1 Ir; C to 1 Si", "bonds_to_the_slab_Å": {"C1–Ir(s)": [2.09], "C4–Si(s)": [1.93]}, "own_bonds_Å": {"C1–H2": 1.1, "C1–N3": 1.26, "N3–C4": 1.44, "C4–H5": 1.1, "C4–H6": 1.1}, "bader_charge_e": -0.69, "bader_charges_e": {"C1": 0.56, "H2": 0.06, "N3": -1.12, "C4": -0.27, "H5": 0.04, "H6": 0.04}, "work_function_eV": {"clean": 4.95, "with_it": 4.98}, "d_band_centre_of_the_bonded_atoms_when_clean_eV": -2.08, "largest_move_of_a_slab_atom_Å": 0.24, "poses_and_their_eV_above_it_on_the_structures_mesh": [["C to 1 Ir; C to 1 Si", 0.0], ["C to 1 Ir; C to 1 Si", 0.14], ["C to 1 Ir; N to 1 Ir; C to 1 Si", 0.18], ["C to 1 Ir and 1 Si; N to 1 Si", 0.2], ["C to 1 Si (×2)", 0.34]], "structure_Å": "C1 0.00 0.00 1.39; H2 -0.04 1.06 1.68; N3 -0.13 -0.86 2.31; C4 -0.06 -2.28 2.10; H5 -0.96 -2.77 2.51; H6 0.80 -2.69 2.65; Ir(s) 0.38 -0.31 -0.64; Si(s) 0.13 -2.63 0.22"}, "run_times": ["a search for a fragment's poses with the learned potential PET-MAD (102 atoms): 545 s on 16 vCPUs (AMD EPYC).", "relaxations with a learned potential, and not DFT (102 atoms): 22 s on one shared H100.", "rev-vdW-DF2 relaxation of a slab, 6 runs (96 to 102 atoms): 55 to 840 s each on 16 vCPUs (AMD EPYC, Intel Xeon).", "rev-vdW-DF2 single point on a slab, with a search for lower electronic states, 3 runs (96 to 102 atoms): 29 to 609 s each on 16 vCPUs (AMD EPYC, Intel Xeon).", "r²SCAN+rVV10 single point on a slab, with a search for lower electronic states, 2 runs (96 to 102 atoms): 116 to 290 s each on 16 vCPUs (AMD EPYC, Intel Xeon).", "optB88-vdW single point on a slab, with a search for lower electronic states, 2 runs (96 to 102 atoms): 31 to 59 s each on 16 vCPUs (AMD EPYC).", "RPBE single point on a slab, with a search for lower electronic states, 2 runs (96 to 102 atoms): 21 to 33 s each on 16 vCPUs (AMD EPYC).", "rev-vdW-DF2 force constants of an adsorbate by finite differences in the DFT code (102 atoms): 786 s on 16 vCPUs (AMD EPYC)."]}